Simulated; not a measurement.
{"step": "IrF6* + AlCl3* → IrF5* + AlCl3F*", "face": "IrAl(110)", "about": "Part of a network of reactions for the thermal atomic layer deposition of IrAl on itself. The slab was cut from the crystal at rev-vdW-DF2's lattice (a = 3.006 Å), and is 6.5 Å thick, with its lowest 50% of atoms held and Al and Ir outermost. In rev-vdW-DF2 it had the lowest surface energy, by only 1 to 3%, of 8 endings of 5 low-index faces that aren't polar, each in its smallest cell, at chemical potentials midway between those of the film's equilibria with its two neighbouring solids. In rev-vdW-DF2's tests of this slab with Cl, CO and an adatom, a finer k-mesh than the energies' moved an energy of adsorption by up to 0.04 eV (2.2%), a wider cell (where the site was the same) by 0.02 eV (1.0%), and more held layers by 0.08 eV (4.1%), where the percentages are of those energies' mean size.", "method": "Plane-wave PAW DFT in our DFT code. rev-vdW-DF2 made the structures and vibrations, from starts that learned potentials proposed, and r²SCAN+rVV10, optB88-vdW and RPBE are single points on those structures. optB88-vdW is close kin to rev-vdW-DF2, so their agreement shows little, and RPBE has no dispersion, so it binds large fragments too weakly. A star marks what is adsorbed. Each fragment is alone in its cell on a clean face, where a film that grows is crowded and rough. Energies are electronic, with no zero-point energy unless they say so. The slab is Al56Ir56, with its lowest 56 atoms held, in a cell of 1.79 nm² by 25 Å, with a dipole correction. Its k-mesh is 2×2 shifted for structures and 2×2 shifted for energies, which are extrapolated from a Gaussian smearing of 0.2 eV. Each energy had a search for lower electronic states. rev-vdW-DF2's also tested for a magnet, and the other methods have spin only where it found one. Wavenumbers are with the slab held still, so by the reduced mass the stretch of a bond to one of its atoms is too low, by up to about half where that atom is much the lighter. Reactants and products are each at their lowest found, and apart, from runs that aren't among those timed here. For a metal complex that any cycle doses, a whole silane, H2, O2, O3 and N2O, that is only among the forms in which it lands from the gas. Atoms count as bonded within 1.22 times the sum of their covalent radii plus 0.1 Å, and hollows of different stacking aren't told apart.", "search": "The learned potential PET-MAD began 36 scans and 80 guesses with the bonds half made, and refined the lowest. Another learned potential climbed from 32 copies of the lowest tops. DFT tried 1 of the lowest paths, and a lower one may exist. Moves between sites and conformers are taken to be faster than the step. One calculator jumped between all these structures, which is the likely cause of any warning on its trajectory's energy.", "known_errors": ["Against 15 barriers of small molecules on Ru, Rh, Ir and NiAl, derived from measurements (three are those of functionals that match molecular beams, one of them RPBE), the mean absolute error was 0.41 eV (46% of the mean size) in rev-vdW-DF2, 0.50 (55%) in r²SCAN+rVV10, 0.35 (39%) in optB88-vdW and 0.16 (18%) in RPBE. On average rev-vdW-DF2 put the 7 from the gas 0.56 eV (77%) too low, the 5 splittings on the surface 0.29 eV (31%) too low and the 3 recombinations 0.28 eV (22%) too high. In rev-vdW-DF2, 29 differences between them of over 0.2 eV (0.87 on average) were 58% off, and 86% had the right sign. So rev-vdW-DF2 missed our pass mark (0.2 eV and 25%, with differences under 50% off and 85% right in sign). RPBE met it. Trends between faces are barely tested. No measured case had a halogen, a precursor or a large ligand, or was on Mo or a silicide.", "In all 26 whole reactions that were checked against tabulated enthalpies (of metal halides, carbonyls and RuO₄), all four methods put the way from the gaseous precursor to the film too far uphill, by a mean 1.6 to 1.9 eV a molecule (47% to 57% of the mean size). Their spread doesn't show this error, and how it's shared among the steps is unknown.", "A random 162 steps were searched again on PET-MAD alone, about three times as hard and from another seed. In rev-vdW-DF2 its top was over 0.1 eV lower (about 14% of a typical barrier) in 24, and that much higher in 11. Only 10 of the lower ones were converged saddles that lead to the products, and those were at most 0.5 eV lower.", "As a test of the program alone, VASP made r²SCAN+rVV10 single points on the same structures for 1099 steps of smaller fragments without spin. Its barriers differed from our DFT code's by a mean 0.004 eV (0.6% of their mean size), and by at most 0.03."], "outcome": "On the lowest proposed path DFT couldn't converge this step's saddle, so the barrier is only an estimate, which may be too high or too low. The top is no stationary point: DFT relaxed it with its reacting coordinates held where PET-MAD's path was highest, and with springs on any other bond within the adsorbate that was about to part. Its distances from the slab were held too, as a first relaxation slid away from that point or was otherwise unsound. ", "reaction_energy_eV": {"rev-vdW-DF2": -2.39, "r²SCAN+rVV10": -2.38, "optB88-vdW": -2.34, "RPBE": -2.53, "range": "0.19 eV, 8% of their mean size (0.05 eV without RPBE)", "signs": "agree"}, "in_rev-vdW-DF2": {"apart": {"IrF6*": "Ir to 1 Al and 1 Ir; F to 1 Al (×3); F to 1 Al and 1 Ir", "AlCl3*": "Al to 1 Al and 1 Ir; Cl to 1 Ir; Cl to 1 Al", "AlCl3F*": "Cl to 1 Ir (×2); F to 1 Al", "IrF5*": "Ir to 1 Ir; F to 1 Al (×4)"}, "at_the_top": {"bonds_to_the_slab_Å": {"Ir1–Ir(s)": [2.95], "F4–Al(s)": [1.79], "F6–Al(s)": [1.82], "F7–Al(s)": [1.78], "Al8–Al(s)": [3.13], "Cl9–Ir(s)": [2.46], "Cl10–Ir(s)": [2.47]}, "own_bonds_Å": {"Ir1–F2": 2.03, "Ir1–F3": 1.89, "Ir1–F4": 2.24, "Ir1–F5": 1.89, "Ir1–F6": 2.02, "Ir1–F7": 2.17, "F2–Al8": 1.72, "Al8–Cl9": 2.21, "Al8–Cl10": 2.3, "Al8–Cl11": 2.09}, "bader_charge_e": -2.22, "bader_charges_e": {"Ir1": 1.65, "F2": -0.76, "F3": -0.52, "F4": -0.81, "F5": -0.5, "F6": -0.75, "F7": -0.81, "Al8": 2.38, "Cl9": -0.66, "Cl10": -0.67, "Cl11": -0.77}, "work_function_eV": {"clean": 5.18, "with_it": 5.97}, "d_band_centre_of_the_bonded_atoms_when_clean_eV": -1.7, "largest_move_of_a_slab_atom_Å": 0.3}}, "notes": ["IrF6* is taken as it lands from the gas, with no full bond from its Ir to the slab. A form with one may be much lower, and may be the one in which it lands on another face.", "Whatever has over nine atoms other than H is in a wider cell than the rest. Each energy is taken against its own cell's clean slab."], "doubts": ["Some of these results are doubtful; see the notes after them."], "notes_on_the_results": {"doubts": ["IrF6* moves an atom of the slab by 1.48 Å, so it doesn't simply lie on the face as that was cut."]}, "run_times": ["a search for a fragment's poses with the learned potential PET-MAD (119 atoms): 1,609 s on 16 vCPUs (AMD EPYC).", "a search for a step's saddles with the learned potential PET-MAD (123 atoms): 1,951 s on 16 vCPUs (Intel Xeon).", "rev-vdW-DF2 search for a saddle and its ends in our DFT code, with the learned potential PET-MAD choosing the steps (123 atoms): 1,535 s on 16 vCPUs (AMD EPYC).", "rev-vdW-DF2 relaxation of a slab in our DFT code (112 atoms): 81 s on 16 vCPUs (AMD EPYC).", "rev-vdW-DF2 single point on a slab in our DFT code, with a search for lower electronic states, 3 runs (112 to 123 atoms): 57 to 543 s each on 16 vCPUs (AMD EPYC).", "r²SCAN+rVV10 single point on a slab in our DFT code, with a search for lower electronic states, 2 runs (112 to 123 atoms): 213 to 245 s each on 16 vCPUs (AMD EPYC).", "optB88-vdW single point on a slab in our DFT code, with a search for lower electronic states, 2 runs (112 to 123 atoms): 75 to 95 s each on 16 vCPUs (AMD EPYC, Intel Xeon).", "RPBE single point on a slab in our DFT code, with a search for lower electronic states, 2 runs (112 to 123 atoms): 38 to 50 s each on 16 vCPUs (AMD EPYC).", "searches for saddles and their ends with a learned potential, and not DFT (123 atoms): 11 s on one shared H100.", "rev-vdW-DF2 relaxation of a held top in our DFT code, with the learned potential PET-MAD choosing the steps (123 atoms): 156 s on 16 vCPUs (AMD EPYC).", "rev-vdW-DF2 force constants of an adsorbate by finite differences in our DFT code, 2 runs (123 atoms): 945 to 1,241 s each on 16 vCPUs (AMD EPYC, Intel Xeon)."]}